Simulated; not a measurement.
{"formula": "Li3Ni2Fe2O8", "space_group": "P-1", "property": "refractive index and optical absorption", "method": {"name": "r²SCAN+U by independent particles, moved to HSE06's gap, without excitons, local fields, phonons or spin–orbit coupling", "program": "dft", "known_error": "We have no test on magnets, and in our tests on 54 other crystals with direct gaps over 1.2 eV, it missed the refractive index measured below the gap by 3% on average."}, "notes": ["HSE06 can hold up moments and open a false gap in a compound that is really a metal, as many with one d electron or a mixed valence are.", "The onsets share the error of HSE06's gap. In our tests on 44 magnetic insulators of 3d metals, HSE06 missed the measured gap, mostly an edge of absorption, by 0.7 eV on average, and was usually too wide.", "Coordinates of k are in the reciprocal axes of the conventional cell.", "The remaining notes are on the crystal's structure and ground state.", "In our tests on oxides, the gap in r²SCAN with a U missed measured ones by 0.5 eV on average, and was about as often too wide as too narrow.", "r²SCAN+U can choose the wrong magnetic order, or give one to a crystal that really has none."], "caution": "Some of these results are doubtful; see the notes after them.", "values": {"refractive_index_at_long_wavelengths": 2.51, "electronic_permittivity": 6.29, "refractive_index_at_589_nm": 3.0, "refractive_index_at_589_nm_by_polarisation": {"at 61° from b": 2.62, "at 38° from b": 2.89, "at 20° from c": 3.44}, "birefringence_at_long_wavelengths": 0.344, "birefringence_at_589_nm": 0.82, "abbe_number": null, "onset_of_direct_absorption_at_1_per_μm_eV": 1.72, "onset_above_band_gap_eV": 0.73, "onset_of_direct_absorption_at_10_per_μm_eV": 2.28, "direct_absorption_at_589_nm_per_μm": 4.4, "efficiency_of_an_ideal_solar_cell_0.5_μm_thick_by_direct_absorption_percent": 14.3}, "structure": {"cell": {"a": 5.793, "b": 5.775, "c": 5.799, "alpha": 118.91, "beta": 119.58, "gamma": 90.53}, "sites": [["Li", "1a", 0, 0, 0], ["Li", "1c", 0, 0.5, 0], ["Li", "1f", 0.5, 0, 0.5], ["Ni", "1d", 0.5, 0, 0], ["Ni", "1e", 0.5, 0.5, 0], ["Fe", "1g", 0, 0.5, 0.5], ["Fe", "1h", 0.5, 0.5, 0.5], ["O", "2i", 0.2595, 0.7227, 0.9777], ["O", "2i", 0.262, 0.2692, 0.4847], ["O", "2i", 0.2745, 0.7255, 0.5044], ["O", "2i", 0.2923, 0.2912, 0.0492]], "relaxed_in": "r²SCAN+U (U = 2.4 eV on Ni and 2.5 eV on Fe)", "starting_structure": "a calculated one from the Materials Project"}, "ground_state": {"method": "r²SCAN+U", "program": "dft", "energy_above_hull_meV_per_atom": 62, "magnetic_order": "ferrimagnetic"}, "notes_on_the_results": {"notes": ["Every transition is moved up by 1.11 eV, which makes the least direct gap 1.58 eV, as in HSE06. The band gap in HSE06 is 1.00 eV, and without a phonon or the flip of a spin nothing is absorbed between the two.", "The transition across r²SCAN+U's least direct gap, at the zone-boundary point k = (0.5, −0.5, 0), is weak: its Kane energy 2|p|²/m is 0.01 eV, as a mean over polarisations. No transition at that point up to 3.0 eV higher has a mean Kane energy of 1 eV.", "Some polarisation reaches 1 per μm at 1.61 eV, and at 1.78 eV all of them do, a spread of 0.17 eV. The first polarisation lies at 47° from b and the last at 38° from b, 22° apart.", "Up to 9 eV, the mean ε₂, smoothed by 0.1 eV, has peaks of 5.0 at 3.2 eV and 5.8 at 5.8 eV.", "Light of 589 nm lies above the direct gap, so the index there is the real part of a complex one, which we haven't tested and which can change fast with the wavelength. The mean index doesn't rise from 656 nm to 486, where it is 2.94 and 2.88, so it has no Abbe number.", "Sunlight (AM1.5G) offers 48.3 mA/cm² above the band gap of 1.00 eV, of which a film 500 nm thick on a mirror, with no reflection at its front, absorbs 22.6 by direct transitions. With only the radiative loss of a perfect absorber with that gap, a film's efficiency would be 14.3%. That is as uncertain as the absorption near the edge.", "The shift exceeds the gap that it corrects, so the strength of the absorption near the edge is uncertain. Where that absorption is strong, the index is uncertain too, even at long wavelengths. In a magnet one shift for all transitions is crude, and those within an ion's own shell, which colour many such crystals, are missing."]}, "run_times": {"this_property": ["HSE06 single point with band energies, 2 runs (15 atoms, 48 k-points, bands at 5 k-points, spin-polarised): 23 to 30 s each on 16 vCPUs (AMD EPYC).", "PBEsol+U single point, 6 runs (15 atoms, 3×3×3 k-mesh, spin-polarised): 8 to 17 s each on 4 vCPUs (Intel Xeon), summing to 76 s.", "PBEsol+U search for the lowest filling of the orbitals (15 atoms, 3×3×3 k-mesh, spin-polarised, light settings): 24 s on 4 vCPUs (Intel Xeon).", "r²SCAN+U single point with independent-particle optics (15 atoms, 360 k-points, 180-point k-mesh for the optics, 121 bands, k·p interpolation between the k-points, spin-polarised): 94 s on 16 vCPUs (Intel Xeon).", "r²SCAN+U single point with independent-particle optics (15 atoms, 360 k-points, 1 k-point for the optics, 38 empty bands, spin-polarised): 48 s on 16 vCPUs (AMD EPYC).", "Together these used 59 vCPU-minutes."]}}